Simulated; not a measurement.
{"formula": "La4BiSb2Se", "space_group": "P2/m", "property": "plasma frequency and Fermi velocity", "method": {"name": "r²SCAN+rVV10", "program": "The DFT code and BoltzTraP2 26.3.1", "known_error": "In our tests on 28 metals, its plasma frequencies missed the measured ones by 13% in the median and were mostly too high, most of all in the magnets Fe and FeSn, at 1.7 and 2.6 times the measured."}, "notes": ["BoltzTraP2 interpolated the bands from 562 irreducible k-points. The sums over the Fermi surface are at 300 K, without spin–orbit coupling. The plasma frequency is Drude's, unscreened. All electrons are taken to have one mean free path λ, which isn't calculated. Correlations that make electrons heavier are left out."], "values": {"plasma_frequency_eV": 3.09, "rms_fermi_velocity_1e5_m_per_s": 6.47, "resistivity_times_mean_free_path_1e-16_ohm_m2": 33.3, "lowest_plasma_frequency_eV": 3.06, "highest_plasma_frequency_eV": 3.12, "resistivity_times_mean_free_path_along_best_axis_1e-16_ohm_m2": 32.7, "resistivity_times_mean_free_path_along_worst_axis_1e-16_ohm_m2": 34.0}, "structure": {"cell": {"a": 7.896, "b": 4.566, "c": 7.893, "beta": 109.47}, "sites": [["La", "2m", 0.2479, 0, 0.7449], ["La", "2n", 0.2507, 0.5, 0.2556], ["Bi", "1a", 0, 0, 0], ["Sb", "1e", 0.5, 0.5, 0], ["Sb", "1g", 0.5, 0, 0.5], ["Se", "1f", 0, 0.5, 0.5]], "relaxed_in": "r²SCAN+rVV10", "starting_structure": "a calculated one from the Alexandria database"}, "ground_state": {"method": "r²SCAN+rVV10", "program": "dft", "energy_above_hull_meV_per_atom": 10, "magnetic_order": "none"}, "notes_on_the_results": {"notes": ["The plasma frequency is 3.12 eV along b, 3.09 at 6° from [10−1] and 3.06 at 6° from [101], with a root mean square of 3.09. On their own k-mesh, these sums have 0.29 states per eV and atom at the Fermi level.", "The resistivity times λ is 32.7 × 10⁻¹⁶ Ω m² along b, 33.4 along [101] and 34.0 along [10−1], with a harmonic mean of 33.3."]}, "run_times": {"this_property": ["r²SCAN+rVV10 single point with band energies, 5 runs (8 atoms, 168 k-points): from 12 s (bands at 78 k-points) to 26 s (bands at 562 k-points) on 16 vCPUs (AMD EPYC), summing to 93 s.", "BoltzTraP2, band interpolation and Boltzmann transport, 3 runs (8 atoms): from 3 s (2 bands, 78 irreducible k-points) to 3 s (3 bands, 562 irreducible k-points) on 4 vCPUs (AMD EPYC), summing to 9 s.", "Together these used 25 vCPU-minutes."]}}